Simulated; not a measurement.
{"formula": "CaGe2NbO7", "space_group": "C2", "property": "Bader charges", "method": {"name": "r²SCAN, with Bader's analysis of the density", "program": "our DFT code", "known_error": "In our tests on over 100 crystals, our DFT code's and VASP's mean charges of an element differed by 0.01 e in the median, and by about 0.3 e at most, in perchlorates, where our DFT code's match a calculation with all the electrons."}, "notes": ["A Bader charge is not an oxidation state: in a salt it's usually smaller, and in an alloy it also counts how the atoms share the space.", "Our own script averages the atoms' charges, and gives any maximum of the density on a bond between two like atoms of a non-metal or metalloid to those atoms.", "The remaining notes are on the crystal's structure and ground state.", "r²SCAN can choose the wrong magnetic order, or give one to a crystal that really has none."], "caution": "The crystal's structure or ground state is in some doubt; see the notes after the results.", "structure": {"cell": {"a": 6.924, "b": 8.741, "c": 4.84, "beta": 100.25}, "sites": [["Ca", "2a", 0, 0, 0], ["Ge", "4c", 0.2214, 0.2833, 0.4213], ["Nb", "2a", 0, 0.6082, 0], ["O", "2b", 0, 0.2068, 0.5], ["O", "4c", 0.1113, 0.7926, 0.2665], ["O", "4c", 0.1919, 0.4535, 0.2333], ["O", "4c", 0.2234, 0.6332, 0.7972]], "relaxed_in": "r²SCAN", "starting_structure": "a calculated one from the Alexandria database"}, "values": {"mean_charges_e": {"Ca": 1.65, "Ge": 2.49, "Nb": 2.57, "O": -1.31}, "mean_basin_volumes_Å3": {"Ca": 12.2, "Ge": 7.8, "Nb": 10.8, "O": 15.1}}, "ground_state": {"method": "r²SCAN", "program": "our DFT code", "energy_above_hull_meV_per_atom": 105, "magnetic_order": "ferromagnetic"}, "notes_on_the_results": {"notes": ["The remaining notes are on the crystal's structure and ground state.", "Without a U, the gap in r²SCAN of a compound with moments on an open d shell can be several times too narrow."]}, "run_times": {"this_property": ["Our DFT code, r²SCAN single point with Bader charges (11 atoms, 384 k-points, spin-polarised): 37 s on 16 vCPUs (AMD EPYC)."]}}